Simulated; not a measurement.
{"formula": "FePt3", "space_group": "Pm-3m", "property": "an error bar on a formation energy", "method": {"name": "BEEF-vdW's ensemble, starting from the crystal as relaxed in r²SCAN", "program": "VASP 6.6.1", "settings": {"compare": "elements"}, "run_in": "BEEF-vdW", "as_run": ["Energies in BEEF-vdW, by VASP. Each spread is one standard deviation over its ensemble of functionals, with the structures and densities held.", "The crystal was relaxed again in BEEF-vdW, from its ground state's magnetic order, and its volume grew by 3.8%."], "by_quantity": ["formation energy: BEEF-vdW, with its ensemble's spread"], "in_general": "The crystal, its elements and competing phases are relaxed in BEEF-vdW, a trained functional with an ensemble of variants (Wellendorff et al., 2012). Of our 124 nonmagnetic compounds, 65% had a measured enthalpy within one spread. BEEF-vdW's formation enthalpies were 0.18 eV per atom too shallow for insulators, 0.12 for carbides, nitrides and borides, and about right for intermetallics. The spread misses errors that all variants share, as in NiO. VASP gives the energies, their parts, forces and stresses, and ASE makes the ensemble's members from the parts. Our own scripts step the structures to their minima, take differences between phases, and work out the members' spread and shares."}, "notes": ["Energies in BEEF-vdW, by VASP. Each spread is one standard deviation over its ensemble of functionals, with the structures and densities held.", "It wasn't set against any competing phase.", "All the ensemble's functionals are GGAs, so its spread leaves out what a U or exact exchange would do to d or f electrons with moments. Our 124 test compounds had no moments."], "values": {"formation_energy_in_BEEF-vdW_in_eV_per_atom": -0.213, "spread_of_the_formation_energy_over_BEEF-vdW's_ensemble_in_eV_per_atom": 0.085}, "structure": {"cell": {"a": 3.884}, "sites": [["Fe", "1a", 0, 0, 0], ["Pt", "3c", 0, 0.5, 0.5]], "relaxed_in": "r²SCAN", "starting_structure": "a measured one from the Crystallography Open Database"}, "notes_on_the_results": {"notes": ["The crystal was relaxed again in BEEF-vdW, from its ground state's magnetic order, and its volume grew by 3.8%.", "Formation energy: −0.213 eV per atom, with a spread of 0.085, from ferromagnetic bcc Fe (space group Im-3m) and fcc Pt (space group Fm-3m, ferromagnetic in BEEF-vdW, unlike the real metal)."], "on_the_method": {"uncertainty_of_the_calculation": {"formation energy": "0.09 eV per atom"}}}, "run_times": {"this_calculation": ["VASP, BEEF-vdW single point, 2 runs (8 atoms, spin-polarised): 1.9 min (75 k-points, light settings) and 17 min (384 k-points) on 16 vCPUs (AMD EPYC).", "The learned potential PET-OMat, finite-difference Hessian to precondition DFT's relaxation, 2 runs (8 atoms): 11 to 15 s each on 4 vCPUs (AMD EPYC).", "VASP, BEEF-vdW relaxation, 2 runs (8 atoms, spin-polarised): 21 min (384 k-points, 7 steps) and 26 min (192 k-points, 3 steps) on 16 vCPUs (AMD EPYC).", "VASP, BEEF-vdW single point with its error ensemble, 3 runs (spin-polarised): from 28 s (1 atom, 19×19×19 k-mesh) to 5.1 min (8 atoms, 384 k-points) on 16 vCPUs, summing to 6.1 min.", "Together these used 19 vCPU-hours."]}}